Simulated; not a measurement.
{"fragment": "C", "formula": "C", "covered_by": "C*, 10 in the cell, or 8.9 a nm²", "face": "Mo(110)", "about": "Part of a network of reactions for the thermal atomic layer deposition of Mo on itself. The slab was cut from the crystal at rev-vdW-DF2's lattice (a = 3.149 Å), and is 6.7 Å thick, with its lowest 50% of atoms held. In rev-vdW-DF2's tests of this slab with Cl, CO and an adatom, a finer k-mesh than the energies' moved an energy of adsorption by up to 0.03 eV (1.5%), a wider cell (where the site was the same) by 0.02 eV (0.8%), and more held layers by 0.02 eV (0.9%), where the percentages are of those energies' mean size. ", "method": "Plane-wave PAW DFT in our DFT code. rev-vdW-DF2 made the structures and vibrations, from starts that learned potentials proposed, and r²SCAN+rVV10, optB88-vdW and RPBE are single points on those structures. optB88-vdW is close kin to rev-vdW-DF2, so their agreement shows little. RPBE has no dispersion, so it binds large fragments too weakly, to the slab and to each other. A star marks what is adsorbed. Energies are electronic, with no zero-point energy unless they say so. PET-MAD ran with D3 dispersion. The slab is Mo64, with its lowest 32 atoms held, in a cell of 1.12 nm² by 22.5 Å, with a dipole correction. Its k-mesh is 2×2 shifted for structures and 3×3 for energies, which are extrapolated from a Gaussian smearing of 0.2 eV. Each energy had a search for lower electronic states. rev-vdW-DF2's also tested for a magnet, and the other methods have spin only where it found one. In a bond or a structure the slab's atoms are marked (s) and the layer's (l), and z is from the slab's highest atom under the layer alone. Atoms count as bonded within 1.22 times the sum of their covalent radii plus 0.1 Å, and hollows of different stacking aren't told apart. Wavenumbers are with the slab held still, so by the reduced mass the stretch of a bond to one of its atoms is too low, by up to about half where that atom is much the lighter. The layer is held still too, so the stretch of a heavy atom's bond to one of its light atoms can be several times too low. The layer's copies are spectators, and whatever the equation names is added to them. Every structure has that same count, which stay whole on the slab but are arranged anew, and its energy is taken against the layer alone, as its own search arranged it, which needn't be the lowest way. What is added can squeeze the spectators into the rest of a small cell, which can cost more than on a wide face at this coverage. Only a metal atom that is added, bare or in a complex, may bond to spectators, and not if one of its ligands is their like. Any other bond to one counts as another species, and so as another step. Whether such a layer would form, or last at a process's temperature, isn't tested here.", "the_layer_alone_in_rev-vdW-DF2": {"copies_by_their_bonds": {"C to 3 Mo": 3, "C to 5 Mo": 3, "C to 6 Mo": 2, "C to 4 Mo": 2}, "copies_under_a_slab_atom": 4, "it_rebuilds_the_face": "It moves atoms of the slab by up to about 1.5 Å."}, "known_errors": ["Against 9 binding energies of H, O and small molecules on Ru, Rh and Ir, derived from measurements, the mean absolute error was 0.33 eV (29% of the mean size) in rev-vdW-DF2, 0.49 (43%) in r²SCAN+rVV10, 0.33 (29%) in optB88-vdW and 0.29 (25%) in RPBE. In rev-vdW-DF2, all of them were too strong. RPBE's error is mostly that of NH₃ and two alkanes, which it binds too weakly or not at all. In rev-vdW-DF2, 7 differences between them of over 0.2 eV (0.61 on average) were 25% off, and 100% had the right sign. So rev-vdW-DF2 missed our pass mark (0.2 eV and 25%, with differences under 50% off and 85% right in sign). Trends between faces are barely tested. No measured case had a halogen, a precursor or a large ligand, or was on Mo or a compound.", "That check is of clean faces. Among spectators only two values were checked, water's binding among O on Ru and CO's barrier to burning among O on Rh (with 0.44 of a layer, against the measured 0.5), and the mean absolute error was 0.18 eV (20% of the mean size) in rev-vdW-DF2, 0.33 (37%) in r²SCAN+rVV10, 0.18 (21%) in optB88-vdW and 0.27 (30%) in RPBE. These are too few for a pass.", "A lower arrangement may exist. A fragment that is no step's reactant has seldom had such a start.", "Of 161 random states and tops on covered faces, a search twice as long from another seed found one lower by over 0.1 eV for 29 (18%), by 1.12 eV at most, and only a higher one for 25. It found one for 1 of the 2 that had none.", "In 14 random cases with no spin in the narrower cells, VASP's r²SCAN+rVV10 gave the saddles' heights over their two ends within 0.008 eV of this program's on average (1.0% of their mean size), and 0.04 eV at worst."], "search": "The learned potential PET-MAD relaxed 56 starts, and then 48 changes to the lowest. Some were set aside, as two spectators came within bonding distance (3 starts); it bonded to a spectator (3 starts). Another learned potential relaxed the lowest again. DFT relaxed 5 of the proposed structures.", "reaction": "CH4(g) → C* + 2 H2(g)", "its_energy_eV": {"covered": {"rev-vdW-DF2": 0.88, "r²SCAN+rVV10": 1.05, "optB88-vdW": 0.93, "RPBE": 1.29, "range": "0.41 eV, 40% of their mean size (0.17 eV without RPBE)", "signs": "agree"}, "clean": {"rev-vdW-DF2": 0.87, "r²SCAN+rVV10": 0.94, "optB88-vdW": 0.92, "RPBE": 1.28}}, "rise_from_the_clean_face_eV": {"rev-vdW-DF2": 0.01, "r²SCAN+rVV10": 0.12, "optB88-vdW": 0.01, "RPBE": 0.01, "range": "0.11 eV, of values near zero (0.11 eV without RPBE)", "signs": "too near zero to tell"}, "in_rev-vdW-DF2": {"bonded": "C to 4 Mo", "bonded_on_the_clean_face": "C to 5 Mo", "bonds_to_the_slab_Å": {"C1–Mo(s)": [2.02, 2.07, 2.18, 2.19]}, "bader_charge_e": -1.27, "work_function_eV": {"the_layer_alone": 5.08, "with_it": 5.07}, "wavenumbers_cm-1": "432 490 560", "to_the_nearest_spectators_Å": ["C1–C(l) 2.98", "C1–C(l) 3.62", "C1–C(l) 3.73"], "structure_Å": "C1 0.00 0.00 0.05; Mo(s) -0.76 -1.32 -1.34; Mo(s) -1.94 0.92 -0.31; Mo(s) 1.86 -1.12 -0.24; Mo(s) 0.78 1.18 -1.39; C(l) 0.90 -2.46 -1.36; C(l) -3.62 0.08 0.16; C(l) -2.03 -2.93 -1.05"}, "notes_on_the_results": {"doubts": ["C*, with the layer, moves an atom of the slab by about 1.53 Å, so it doesn't simply lie on the face as that was cut."]}, "run_times": ["a search for a fragment's layers with the learned potential PET-MAD (82 atoms): 2,179 s on 16 vCPUs (AMD EPYC).", "anneals by molecular dynamics, and relaxations with a learned potential, and not DFT (74 atoms): 106 s on one shared H100.", "relaxations with a learned potential, and not DFT, 2 runs (74 to 75 atoms): 1 s each on one shared H100.", "rev-vdW-DF2 relaxation of a slab in our DFT code, 10 runs (74 to 75 atoms): 49 to 194 s each on 16 vCPUs (AMD EPYC, Intel Xeon).", "rev-vdW-DF2 single point on a slab in our DFT code, with a search for lower electronic states, 3 runs (74 to 75 atoms): 37 to 976 s each on 16 vCPUs (AMD EPYC, Intel Xeon).", "a search for a fragment's poses with the learned potential PET-MAD (65 atoms): 50 s on 16 vCPUs (AMD EPYC).", "a search for a fragment's poses among spectators with the learned potential PET-MAD (75 atoms): 201 s on 16 vCPUs (Intel Xeon).", "r²SCAN+rVV10 single point on a slab in our DFT code, with a search for lower electronic states, 2 runs (74 to 75 atoms): 177 to 566 s each on 16 vCPUs (AMD EPYC, Intel Xeon).", "optB88-vdW single point on a slab in our DFT code, with a search for lower electronic states, 2 runs (74 to 75 atoms): 43 to 93 s each on 16 vCPUs (AMD EPYC, Intel Xeon).", "RPBE single point on a slab in our DFT code, with a search for lower electronic states, 2 runs (74 to 75 atoms): 40 to 72 s each on 16 vCPUs (AMD EPYC, Intel Xeon).", "rev-vdW-DF2 force constants of an adsorbate by finite differences in our DFT code (75 atoms): 116 s on 16 vCPUs (Intel Xeon)."]}